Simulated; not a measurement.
{"formula": "Ca2Mo3O8", "space_group": "P-1", "property": "refractive index and optical absorption", "method": {"name": "r²SCAN+U by independent particles, moved to HSE06's gap, without excitons, local fields, phonons or spin–orbit coupling", "program": "dft", "known_error": "We have no test on magnets, and in our tests on 54 other crystals with direct gaps over 1.2 eV, it missed the refractive index measured below the gap by 3% on average."}, "notes": ["Those differ slightly, which adds to the error of any difference between the runs, and can by itself fail a check.", "In a magnet one shift for all transitions is crude, and those within an ion's own shell, which colour many such crystals, are missing.", "The onsets share the error of HSE06's gap. In our one test on a magnet of a 4d or 5d metal HSE06's gap was about 2 eV wider than the measured one, and in 44 magnetic insulators of 3d metals it missed by 0.7 eV on average.", "Coordinates of k are in the reciprocal axes of the conventional cell.", "The remaining notes are on the crystal's structure and ground state.", "The gap in r²SCAN+U may be too narrow, but a U on Mo or W can also open a gap in a crystal that is really a metal.", "r²SCAN+U can choose the wrong magnetic order, or give one to a crystal that really has none.", "With a U, an order of the d orbitals can distort a crystal far more than it really does."], "caution": "Some of these results are doubtful; see the notes after them.", "structure": {"cell": {"a": 5.213, "b": 6.393, "c": 6.441, "alpha": 119.61, "beta": 107.75, "gamma": 90.31}, "sites": [["Ca", "2i", 0.1584, 0.7231, 0.4442], ["Mo", "1a", 0, 0, 0], ["Mo", "2i", 0.4926, 0.2627, 0.0075], ["O", "2i", 0.0988, 0.1048, 0.7779], ["O", "2i", 0.0991, 0.6765, 0.7897], ["O", "2i", 0.424, 0.0933, 0.2051], ["O", "2i", 0.438, 0.5913, 0.202]], "relaxed_in": "r²SCAN+U (U = 2.7 eV on Mo)", "starting_structure": "a calculated one from the Open Quantum Materials Database"}, "values": {"refractive_index_at_long_wavelengths": 2.17, "electronic_permittivity": 4.72, "refractive_index_at_589_nm": 2.34, "refractive_index_at_589_nm_by_polarisation": {"at 26° from c": 2.08, "at 7° from a": 2.28, "at 15° from b": 2.64}, "birefringence_at_long_wavelengths": 0.27, "birefringence_at_589_nm": 0.554, "abbe_number": null, "onset_of_direct_absorption_at_1_per_μm_eV": 1.94, "onset_above_band_gap_eV": 0.27, "onset_of_direct_absorption_at_10_per_μm_eV": 3.89, "direct_absorption_at_589_nm_per_μm": 4.7, "efficiency_of_an_ideal_solar_cell_0.5_μm_thick_by_direct_absorption_percent": 21.1}, "ground_state": {"method": "r²SCAN+U", "program": "dft", "energy_above_hull_meV_per_atom": 46, "magnetic_order": "ferrimagnetic", "kind_of_order_is_decided_in_this_method": false}, "notes_on_the_results": {"notes": ["Every transition is moved up by 0.13 eV, which makes the least direct gap 1.74 eV, as in HSE06. The band gap in HSE06 is 1.67 eV, and without a phonon or the flip of a spin nothing is absorbed between the two.", "The transition across r²SCAN+U's least direct gap, at the zone-boundary point k = (0.5, 0, 0), is weak: its Kane energy 2|p|²/m is 0.06 eV, as a mean over polarisations. The first transition at that point whose mean Kane energy is 1 eV or more lies 2.91 eV higher.", "Some polarisation reaches 1 per μm at 1.81 eV, and at 2.10 eV all of them do, a spread of 0.29 eV. The first polarisation lies at 42° from b and the last nearly perpendicular to the bc plane, 83° apart.", "Up to 9 eV, the mean ε₂, smoothed, has peaks of 1.1 at 2.4 eV, 2.6 at 4.5 eV, 5.8 at 7.3 eV and 6.1 at 8.2 eV.", "Light of 589 nm lies above the direct gap, so the index there is the real part of a complex one, which we haven't tested and which can change fast with the wavelength. The mean index doesn't rise from 656 nm to 486, where it is 2.35 and 2.13, so it has no Abbe number.", "Sunlight (AM1.5G) offers 23.5 mA/cm² above the band gap of 1.67 eV, of which a film 500 nm thick on a mirror, with no reflection at its front, absorbs 16.9 by direct transitions. With only the radiative loss of a perfect absorber with that gap, a film's efficiency would be 21.1%.", "HSE06 can hold up moments and open a false gap in a compound of a 4d or 5d metal that is really a metal, as many ruthenates and molybdates are.", "The remaining notes are on the crystal's structure and ground state.", "The crystal's relaxation began in space group Cm with 13 atoms in the primitive cell, and didn't keep that symmetry.", "Learned potentials relaxed some other structures of this formula and put them higher, and DFT didn't calculate them, so one may still be lower.", "The magnetic order is undecided, since the lowest states are too close to rank with confidence.", "A U works against bonds between atoms of Mo or W, and favours moments in their place: in our tests with r²SCAN, it removed the pairs of MoO₂'s measured structure, and took the real La₂Mo₂O₇ from 9 to 67 meV per atom above the hull. Here such atoms have moments and lie near enough to bond, so those moments, the structure and any gap may be false, and the crystal may seem more stable than it is."]}, "run_times": {"this_property": ["HSE06 single point with band energies (13 atoms, 48 k-points, bands at 4 k-points, spin-polarised): 44 s on 16 vCPUs (AMD EPYC).", "PBEsol+U single point, 2 runs (13 atoms, 3×3×3 k-mesh, spin-polarised): 5 s each on 4 vCPUs (AMD EPYC).", "PBEsol+U search for the lowest filling of the orbitals (13 atoms, 3×3×3 k-mesh, spin-polarised, light settings): 33 s on 4 vCPUs (AMD EPYC).", "HSE06 single point with band energies (13 atoms, 48 k-points, bands at 4 k-points, spin-polarised): 3.8 min on 16 vCPUs (Intel Xeon).", "r²SCAN+U single point with independent-particle optics, 2 runs (13 atoms, 252 k-points, spin-polarised): 48 s (1 k-point for the optics, 44 empty bands) and 14 min (64 empty bands) on 16 vCPUs (AMD EPYC).", "Together these used 5.3 vCPU-hours."]}}